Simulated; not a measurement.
{"formula": "LaPdGeSi2", "space_group": "I4mm", "property": "optical response and colour of a metal", "method": {"name": "r²SCAN", "program": "dft", "known_error": "In our tests on 21 metals, its reflectance near 633 nm missed the measured one by 4 percentage points in the median, but by 19 to 28 in copper, TiN and AuAl₂, and in an earlier test by 38 in VN."}, "notes": ["The spectrum is that of independent particles, without local fields or spin–orbit coupling. The free electrons' damping isn't calculated, but taken as 0.1 eV. The transitions between bands are smeared by 0.1 eV, and their lifetimes, which would smooth peaks and dips, are left out.", "A reflectance is a flat surface's at normal incidence, and the colour is that of its mirror reflection in daylight. They and ε are means over polarisations. The film is free-standing and has that mean ε, and the sunlight is AM1.5G. The sphere is far smaller than the wavelength, and a value for a range is a mean over photon energy.", "r²SCAN misplaces the f levels of La, so the transitions from or to them are unreliable.", "The lowest plasmon is taken as the first energy at which ε₁ rises through zero with an ε₂ under 2, or under 5 if that zero is sharp. The strongest peak of energy loss can lie far higher. Over 8 eV ε₁ often grazes zero, so the plasmon can be many eV wide, and another zero could have counted. Its energy hasn't been tested against measurement."], "values": {"unscreened_plasma_energy_of_free_electrons_eV": 4.66, "least_unscreened_plasma_energy_over_polarisations_eV": 2.61, "polarisation_of_plasmon_and_onset": "across c", "lowest_plasmon_eV": 15.17, "interband_onset_eV": null, "reflectance_percent": {"450 nm": 54, "550 nm": 55, "633 nm": 58, "650 nm": 57}, "permittivity_at_633_nm": {"ε1": 2.2, "ε2": 26}, "interband_ε2": {"0.5 eV": 45, "0.75 eV": 38, "1 eV": 28, "1.25 eV": 27, "1.5 eV": 26, "2 eV": 26, "3 eV": 19, "5 eV": 7.0}, "colour_CIELAB": {"L*": 79, "a*": 1, "b*": 1, "C*": 1}, "sunlight_absorbed_by_an_opaque_piece_percent": 41, "daylight_through_a_10_nm_film_percent": 19, "width_of_hyperbolic_range_eV": 0.0, "absorption_of_a_small_sphere_in_water_um2_per_um3": {"400 to 700 nm": 12, "700 to 1350 nm": 4.6}, "mean_interband_ε2_from_800_to_2500_nm": 32}, "structure": {"cell": {"a": 4.405, "c": 9.837}, "sites": [["La", "2a", 0, 0, 0], ["Pd", "2a", 0, 0, 0.3426], ["Ge", "2a", 0, 0, 0.599], ["Si", "4b", 0, 0.5, 0.2398]], "relaxed_in": "r²SCAN", "starting_structure": "a calculated one from the Open Quantum Materials Database"}, "ground_state": {"method": "r²SCAN", "program": "dft", "energy_above_hull_meV_per_atom": 37, "magnetic_order": "none"}, "notes_on_the_results": {"notes": ["The free electrons' plasma energy is 4.66 eV (5.4 across c and 2.6 along c). The plasmon is given for light polarised across c, where the crystal conducts best. That polarisation's ε₁ first rises through zero at 1.39 eV, but with an ε₂ of 30 that is too damped to count as a plasmon. The lowest zero that is sharp, or has little loss, is the plasmon at 15.17 eV.", "Up to 8 eV, the mean ε₂ of the transitions between bands has a local peak of 46 at 0.6 eV. For light polarised across c, the ε₂ of the transitions between bands is already over 1 at 0.3 eV, the lowest energy that is looked at, so no onset is given. A clear window, in which it stays under 1 just above the plasmon, is looked for only where the plasmon lies under 5 eV.", "At 633 nm, by axis, ε is −1.9 + 26i across c and 10 + 27i along c. Depending on the polarisation, it reflects 59% across c and 54% along c, a contrast of 5 points.", "The absorption of a small sphere of it in water has no strong, clear peak between 0.5 and 5 eV, but rises to 77 μm² per μm³ by 5 eV. The sphere's plasmon needs ε₁ near −3.5 and a small ε₂.", "From 1.57 eV to 3.32 eV, ε₁ is negative for one polarisation and positive for another, and that is the widest of several such stretches. But to count as hyperbolic it has to be larger in size than ε₂ in both, and no such range is 0.05 eV wide. Within that stretch it comes nearest at 2.79 eV, where ε is −2.6 + 21i across c and 2.4 + 19i along c."]}, "run_times": {"this_property": ["r²SCAN single point with independent-particle optics (5 atoms, 600 k-points, 72 bands, k·p interpolation between the k-points): 51 s on 4 vCPUs (AMD EPYC)."]}}